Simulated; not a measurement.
{"material": "A free film of tetragonal (P4₂/nmc) ZrO2 with (101) faces, 6 layers of cations thick, at its crystal's own lattice, with 2 × (H2O taken up) on each face of the cell, doped with 1 × (2 N for O and 1 O vacancy) in the cell", "series": ["A free film of tetragonal (P4₂/nmc) ZrO2 with (101) faces, 6 layers of cations thick, at its crystal's own lattice, with both faces ended alike, doped with 1 × (2 N for O and 1 O vacancy) in the cell. What changes is the ending.", "A free film of a compound in the phase tetragonal (P4₂/nmc) with (101) faces, 6 layers of cations thick, at its crystal's own lattice, with 2 × (H2O taken up) on each face of the cell, doped with 1 × (2 N for O and 1 O vacancy) in the cell. What changes is the compound.", "A free film of ZrO2, 6 layers of cations thick, with 4 in each, at its crystal's own lattice, with 2 × (H2O taken up) on each face of the cell, doped with 1 × (2 N for O and 1 O vacancy) in the cell. What changes is the phase and its face.", "A free film of tetragonal (P4₂/nmc) ZrO2 with (101) faces, 6 layers of cations thick, at its crystal's own lattice, with 2 × (H2O taken up) on each face of the cell, doped with 1 × (a dopant's neutral group) in the cell. What changes is the dopant."], "method": "Plane-wave PAW DFT in VASP 6.6.1, with static nuclei and a 600 eV cutoff, on a neutral periodic film of Zr24O49H8N2 with 14 Å of vacuum and a dipole correction. It was cut from the crystal's r²SCAN+rVV10 structure (indexed on a cell of 3.595, 3.595 and 5.204 Å at 90.0°, 90.0° and 90.0°), with a face of 7.189 × 7.275 Å at 60.4°. Energies are on a 1×2 k-mesh that is shifted off Γ. Levels are on a 2×2 one with Γ, which can miss a band's edge, and so are HSE06's energies, as differences from r²SCAN+rVV10's. One-shot HSE06 is HSE06's energy and levels on r²SCAN+rVV10's orbitals, without self-consistency. There is no vibrational energy, substrate or electrode. The cell has 24 cation sites, 4 in each layer, so the dopants aren't dilute. At each depth the learned potential PET-MAD, with an electrostatic term of ours, searched their sites and surroundings, from the undoped film's r²SCAN+rVV10 structure. The dopants stay in the named layers of cations, or for an anion beside them, and anything that only balances their charge may lie about a layer further. The middle is only 2 layers under a face's, so it isn't the bulk. It is both central layers, which dopants may share, so the sign of the vacuum's step there can depend on which the search took. The faces' water and hydroxyls start as in the undoped film. Their protons may move, and their O may be replaced or taken, but they weren't otherwise searched again. A vacancy is the undoped film's site that ends empty, so one at an adsorbed water's or hydroxyl's place means that this has filled the vacancy in the lattice. r²SCAN+rVV10 relaxed the lowest few, with every atom free and steps from PET-MAD, and the other functionals' values are single points on the lowest that keeps the phase, or failing that the lowest. For the solution energy the undoped film takes up 2 NH3 and gives off 3 H2O, with molecules as free ones at 0 K. By our own mark, a doped film keeps its phase if the bonds of the half of its cations that lie furthest from the dopants are, as vectors, within 0.16 Å of the undoped film's on average.", "known_errors": ["r²SCAN+rVV10's segregation energies, against 4 estimated from annealed surfaces (Y in ZrO2 and Al2O3, Ca in MgO and Mg in Al2O3): 143% off on average (our mark is 50%), and 3 are too large in size; 4 of 4 have the right sign. This missed our marks. Their trends across dopants, and the solution energies, are unchecked.", "The crystals' ionisation energies in HSE06, one-shot or self-consistent, against 9 from photoemission on oxides and GaN: 7% off on average (our mark is 10%), and 3 are too large in size; the changes between them are 71% off (mark 50%), and 24 of 27 go the right way. This missed our marks.", "A search with twice the effort, from another seed, found a lower form, by over 0.05 eV a cell, in 3 of 35 of the dopants' depths that keep their phase. The largest gain was 1.05 eV a cell, or 70% of their mean solution energy.", "With hydrogen on the faces, the levels depend on which of several nearly tied arrangements is lowest. In 33 of our first 94 watered films with several forms, those within 0.1 eV of each other differed by over 0.5 eV in the vacuum's step, and by up to 1.9 eV, or 30% of an ionisation energy.", "In PBEsol, Quantum ESPRESSO's energies for each area differ from VASP's by 1.1% on average, in 82 of our bare films.", "On average over the 319 of our bare ZrO2 films that had both, one-shot HSE06 differs from self-consistent HSE06 by 0.2% in the energy for each area, +0.05 eV (+0.6%) in the ionisation energy and +0.12 eV (+2.4%) in the gap.", "A dopant's own empty level may be further off. One-shot gaps are wider than self-consistent ones by 10% in TiO2, 32% in CeO2, and within 5% of them in our other compounds that had both.", "A doped film often has several nearly tied forms, and which is lowest can change the vacuum's step by 1 eV, or as much as its whole size."], "doubts": ["Some of these results are doubtful; see the notes after them."], "thickness_at_the_crystal's_density_nm": 1.77, "segregation_energy_eV_per_N": {"about": "The film's energy with the dopants there, over that with them in its middle.", "in the top layer": {"r²SCAN+rVV10": -1.727, "r²SCAN": -1.663, "PBEsol": -1.544, "LDA": -1.736, "one-shot HSE06": -1.59, "methods_agree_on_the_sign": "yes"}, "in the second layer": {"r²SCAN+rVV10": -0.371, "r²SCAN": -0.312, "PBEsol": -0.43, "LDA": -0.616, "one-shot HSE06": -0.356, "methods_agree_on_the_sign": "yes"}}, "about_the_edges": "Against the vacuum beside each face. The film's own edges are its last filled and first empty levels, wherever in the film they lie.", "the_undoped_film's_own_edges_eV": {"r²SCAN+rVV10": {"top": {"ionisation_energy": 6.88, "electron_affinity": 2.27}, "bottom": {"ionisation_energy": 6.88, "electron_affinity": 2.27}, "gap": 4.61}, "one-shot HSE06": {"top": {"ionisation_energy": 7.69, "electron_affinity": 1.78}, "bottom": {"ionisation_energy": 7.69, "electron_affinity": 1.78}, "gap": 5.9}}, "about_the_sites": "Coordinations are Hoppe's effective ones, with their weighted bond lengths, and charges are Bader's. A vacancy's place is the undoped film's O site that is left over when the others are paired with the doped film's anions. Those often move so that two or more sites share the vacancy, and another of them, a few Å away, could then as well have been given.", "with_the_dopants": {"in the top layer": {"search": "PET-MAD relaxed 1417 starts, of which 0 left the phase, and r²SCAN+rVV10 relaxed 2. Of PET-MAD's starts, 3 came from the forms that like dopants or hosts take. The others ended +0.27 eV from this one.", "r²SCAN+rVV10_change_in_the_bonds_far_from_them_A": 0.02, "that_change_in_each_layer_from_the_top_A": [0.37, 0.11, 0.03, 0.01, 0.01, 0.02], "solution_energy_eV_per_N": {"r²SCAN+rVV10": 1.289, "r²SCAN": 1.266, "PBEsol": 1.122, "LDA": 1.244, "one-shot HSE06": 1.125, "methods_agree_on_the_sign": "yes"}, "change_from_the_undoped_film_in_the_top's_vacuum_over_the_bottom's_eV": {"r²SCAN+rVV10": -0.29, "r²SCAN": -0.29, "PBEsol": -0.27, "LDA": -0.28}, "the_film's_own_edges_eV": {"r²SCAN+rVV10": {"top": {"ionisation_energy": 5.52, "electron_affinity": 2.01}, "bottom": {"ionisation_energy": 5.8, "electron_affinity": 2.29}, "gap": 3.51}, "one-shot HSE06": {"top": {"ionisation_energy": 6.18, "electron_affinity": 1.52}, "bottom": {"ionisation_energy": 6.47, "electron_affinity": 1.81}, "gap": 4.66}}, "r²SCAN+rVV10_sites": [{"what": "N", "depth_under_the_top_layer_A": -1.34, "as": "1 NH2 on 2 cations at 2.34 Å, -0.65 e"}, {"what": "N", "depth_under_the_top_layer_A": -2.25, "distances_to_those_before_A": [3.01], "as": "1 NH2 on 1 cation at 2.08 Å, -0.58 e"}, {"what": "O vacancy", "depth_under_the_top_layer_A": -2.23, "distances_to_those_before_A": [2.13, 3.57]}]}, "in the second layer": {"search": "PET-MAD relaxed 1604 starts, of which 39 left the phase, and r²SCAN+rVV10 relaxed 1. Of PET-MAD's starts, 2 came from the forms that like dopants or hosts take.", "r²SCAN+rVV10_change_in_the_bonds_far_from_them_A": 0.01, "that_change_in_each_layer_from_the_top_A": [0.86, 0.43, 0.1, 0.03, 0.01, 0.0], "solution_energy_eV_per_N": {"r²SCAN+rVV10": 2.645, "r²SCAN": 2.617, "PBEsol": 2.236, "LDA": 2.365, "one-shot HSE06": 2.36, "methods_agree_on_the_sign": "yes"}, "change_from_the_undoped_film_in_the_top's_vacuum_over_the_bottom's_eV": {"r²SCAN+rVV10": -0.53, "r²SCAN": -0.53, "PBEsol": -0.47, "LDA": -0.47}, "the_film's_own_edges_eV": {"r²SCAN+rVV10": {"top": {"ionisation_energy": 5.84, "electron_affinity": 1.97}, "bottom": {"ionisation_energy": 6.37, "electron_affinity": 2.5}, "gap": 3.87}, "one-shot HSE06": {"top": {"ionisation_energy": 6.44, "electron_affinity": 1.53}, "bottom": {"ionisation_energy": 6.97, "electron_affinity": 2.06}, "gap": 4.92}}, "r²SCAN+rVV10_sites": [{"what": "N", "depth_under_the_top_layer_A": 2.28, "as": "1 N on 4 cations at 2.13 Å, -1.69 e"}, {"what": "O vacancy", "depth_under_the_top_layer_A": 2.02, "distances_to_those_before_A": [3.37]}, {"what": "N", "depth_under_the_top_layer_A": 2.15, "distances_to_those_before_A": [3.49, 3.39], "as": "1 N on 4 cations at 2.17 Å, -1.71 e"}]}, "in the middle": {"search": "PET-MAD relaxed 908 starts, of which 289 left the phase, and r²SCAN+rVV10 relaxed 4. Of PET-MAD's starts, 4 came from the forms that like dopants or hosts take. The others ended +0.00, +0.00 and +0.01 (out of the phase) eV from this one.", "r²SCAN+rVV10_change_in_the_bonds_far_from_them_A": 0.07, "that_change_in_each_layer_from_the_top_A": [0.09, 0.08, 0.21, 0.45, 0.14, 0.03], "solution_energy_eV_per_N": {"r²SCAN+rVV10": 3.016, "r²SCAN": 2.929, "PBEsol": 2.666, "LDA": 2.981, "one-shot HSE06": 2.715, "methods_agree_on_the_sign": "yes"}, "change_from_the_undoped_film_in_the_top's_vacuum_over_the_bottom's_eV": {"r²SCAN+rVV10": -0.17, "r²SCAN": -0.17, "PBEsol": -0.14, "LDA": -0.15}, "the_film's_own_edges_eV": {"r²SCAN+rVV10": {"top": {"ionisation_energy": 6.25, "electron_affinity": 2.16}, "bottom": {"ionisation_energy": 6.42, "electron_affinity": 2.33}, "gap": 4.09}, "one-shot HSE06": {"top": {"ionisation_energy": 6.87, "electron_affinity": 1.72}, "bottom": {"ionisation_energy": 7.04, "electron_affinity": 1.89}, "gap": 5.15}}, "r²SCAN+rVV10_sites": [{"what": "N", "depth_under_the_top_layer_A": 9.91, "as": "1 N on 4 cations at 2.11 Å, -1.64 e"}, {"what": "O vacancy", "depth_under_the_top_layer_A": 8.45, "distances_to_those_before_A": [4.37]}, {"what": "N", "depth_under_the_top_layer_A": 9.72, "distances_to_those_before_A": [3.6, 2.29], "as": "1 N on 4 cations at 2.19 Å, -1.73 e"}]}}, "r²SCAN+rVV10_structure_with_the_dopants_in_the_top_layer": {"cell_A": [[7.189, 0.0, 0.0], [3.595, 6.325, 0.0], [0.0, 0.0, 34.2]], "fractional_positions": {"H": "0.8325 0.1856 0.7959; 0.0658 0.9645 0.7958; 0.2392 0.3936 0.7717; 0.1119 0.2591 0.7700; 0.9986 0.0114 0.2224; 0.5069 0.0114 0.2224; 0.5777 0.3602 0.2043; 0.0744 0.3667 0.2041", "N": "0.9598 0.0874 0.7794; 0.1785 0.3277 0.7529", "O": "0.5972 0.2971 0.7340; 0.6339 0.7419 0.7331; 0.1487 0.7325 0.7308; 0.2540 0.9935 0.6976; 0.7840 0.9441 0.6956; 0.8486 0.3852 0.6914; 0.2856 0.4015 0.6845; 0.4592 0.6259 0.6555; 0.9355 0.6265 0.6505; 0.4820 0.0556 0.6456; 0.9705 0.0637 0.6424; 0.1182 0.2815 0.6099; 0.6093 0.2930 0.6098; 0.1546 0.7203 0.6017; 0.6425 0.7180 0.6008; 0.2808 0.9501 0.5667; 0.7843 0.9492 0.5664; 0.8190 0.3793 0.5579; 0.3153 0.3817 0.5573; 0.4531 0.6095 0.5234; 0.9514 0.6119 0.5233; 0.4870 0.0399 0.5146; 0.9876 0.0408 0.5143; 0.6215 0.2722 0.4800; 0.1214 0.2721 0.4798; 0.1576 0.7013 0.4711; 0.6565 0.7018 0.4705; 0.7918 0.9326 0.4368; 0.2913 0.9329 0.4366; 0.3282 0.3601 0.4278; 0.8268 0.3603 0.4276; 0.9602 0.5950 0.3932; 0.4597 0.5949 0.3930; 0.9975 0.0199 0.3837; 0.4987 0.0199 0.3837; 0.1330 0.2507 0.3512; 0.6323 0.2520 0.3502; 0.6694 0.6771 0.3407; 0.1692 0.6769 0.3407; 0.2996 0.9161 0.3053; 0.8000 0.9151 0.3053; 0.8430 0.3331 0.2947; 0.3408 0.3331 0.2945; 0.4740 0.5694 0.2625; 0.9731 0.5708 0.2619; 0.0205 0.9787 0.2500; 0.5162 0.9786 0.2500; 0.6465 0.2219 0.2159; 0.1441 0.2263 0.2148", "Zr": "0.9446 0.0834 0.7186; 0.4640 0.5993 0.7143; 0.9555 0.6047 0.7111; 0.4551 0.1086 0.7104; 0.8018 0.4186 0.6294; 0.2915 0.9261 0.6276; 0.7952 0.9242 0.6260; 0.2937 0.4226 0.6256; 0.6354 0.7429 0.5413; 0.1362 0.7447 0.5404; 0.6345 0.2483 0.5403; 0.1343 0.2443 0.5401; 0.4762 0.0634 0.4546; 0.9758 0.0644 0.4541; 0.9735 0.5687 0.4534; 0.4741 0.5679 0.4531; 0.3190 0.3792 0.3681; 0.8189 0.3792 0.3679; 0.8128 0.8901 0.3657; 0.3123 0.8916 0.3655; 0.1641 0.6893 0.2823; 0.6642 0.6895 0.2823; 0.6543 0.2084 0.2746; 0.1547 0.2075 0.2733"}}, "notes_on_the_results": {"doubts": ["With the host's own atoms put back, the film with the dopants in the second layer relaxes in PET-MAD to 0.62 eV over the undoped film, so its values probably include a lasting rearrangement of the host or its protons."]}, "run_times": ["a crystal's r²SCAN+rVV10 relaxation in VASP, with steps from PET-MAD (12 atoms): 305 s on 16 vCPUs (AMD EPYC).", "a search of the faces with the learned potential PET-MAD, 4 runs (72 to 84 atoms): 197 to 737 s each on 16 vCPUs (AMD EPYC, Intel Xeon).", "a film's r²SCAN+rVV10 relaxation in VASP, with steps from PET-MAD, 13 runs (72 to 84 atoms): 731 to 2,343 s each on 16 vCPUs (AMD EPYC, Intel Xeon).", "a search of the dopants' sites with the learned potential PET-MAD, 16 runs (83 atoms): 421 to 1,163 s each on 32 vCPUs (AMD EPYC, Intel Xeon).", "a search of the dopants' sites with the learned potential PET-MAD, 6 runs (83 atoms): 47 to 211 s each on 8 vCPUs (AMD EPYC, Intel Xeon).", "a film's single points in VASP, in r²SCAN+rVV10, r²SCAN, PBEsol and the LDA, with Bader's charges by critic2, 4 runs (83 to 84 atoms): 1,724 to 2,467 s each on 16 vCPUs (AMD EPYC, Intel Xeon).", "a film's one-shot HSE06 single point in VASP, after one in r²SCAN+rVV10, 4 runs (83 to 84 atoms): 1,710 to 2,288 s each on 32 vCPUs (AMD EPYC, Intel Xeon).", "a crystal's single points in VASP, in r²SCAN+rVV10, r²SCAN, PBEsol and the LDA, with Bader's charges by critic2 (12 atoms): 263 s on 8 vCPUs (AMD EPYC).", "a crystal's one-shot HSE06 single point in VASP, after one in r²SCAN+rVV10 (12 atoms): 312 s on 8 vCPUs (AMD EPYC).", "a molecule's r²SCAN+rVV10 relaxation in VASP, and its single points in the other functionals, 2 runs (3 to 4 atoms): 344 to 457 s each on 16 vCPUs (AMD EPYC, Intel Xeon)."]}